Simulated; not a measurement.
{"formula": "YCoBr", "space_group": "P-3m1", "property": "band gap", "method": {"name": "HSE06, without phonons or spin–orbit coupling", "program": "dft", "known_error": "In our tests HSE06 left no gap in two magnets that are measured to have one of about 1 eV or more."}, "notes": ["The calculation keeps the crystal's symmetry, so it could miss a gap that needs orbitals or charges to order, or atoms to pair.", "The remaining notes are on the crystal's structure and ground state.", "Without a U, r²SCAN+rVV10 can turn an insulating oxide or halide with moments into a metal.", "r²SCAN+rVV10 can give a metal moments that are too large, or that the real one lacks, and can choose the wrong order."], "caution": "The crystal's structure or ground state is in some doubt; see the notes after the results.", "structure": {"cell": {"a": 3.894, "c": 10.801}, "sites": [["Y", "2c", 0, 0, 0.1782], ["Co", "2d", "1/3", "2/3", 0.0111], ["Br", "2d", "1/3", "2/3", 0.6463]], "relaxed_in": "r²SCAN+rVV10", "starting_structure": "a calculated one from the Alexandria database"}, "values": {"band_gap_eV": 0.0}, "ground_state": {"method": "r²SCAN+rVV10", "program": "dft", "energy_above_hull_meV_per_atom": 0, "band_gap_eV": 0.0, "magnetic_order": "ferromagnetic", "kind_of_order_is_decided_in_this_method": false}, "notes_on_the_results": {"notes": ["Neither spin has a gap at the Fermi level in HSE06.", "The remaining notes are on the crystal's structure and ground state.", "The magnetic order is undecided, since the lowest states are too close to rank with confidence."]}, "run_times": {"this_property": ["HSE06 single point with band energies, 2 runs (6 atoms, 144 k-points, bands at 5 k-points, spin-polarised): 25 s to 1.7 min each on 16 vCPUs.", "PBEsol+U single point, 3 runs (6 atoms, 36 k-points, spin-polarised): 5 to 11 s each on 4 vCPUs (Intel Xeon), summing to 22 s.", "PBEsol+U search for the lowest filling of the orbitals (6 atoms, 36 k-points, spin-polarised, light settings): 15 s on 4 vCPUs (Intel Xeon).", "Together these used 37 vCPU-minutes."]}}